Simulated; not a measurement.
{"formula": "LaPt2Si2", "space_group": "P4/nmm", "property": "vacancy", "of": {"defect": "Si vacancy", "site": ["Si", "2b", 0.75, 0.25, 0.5], "charge": 0}, "method": {"name": "r²SCAN supercell, relaxed in a fixed cell", "program": "dft", "known_error": "In 25 pure metals the vacancy's energy was 0.3 eV from the measured one on average and up to 1.1 eV off; no alloy or metallic compound was checked, and of magnetic compounds only two oxides, whose O vacancies were 0.3 and 0.9 eV too high."}, "notes": ["It is in a supercell of 50 atoms that repeats every 9.6 Å.", "In the compound the chemical potential of Si is at most its element's, and wherever it is lower, the vacancy costs less by as much.", "An element's sites are numbered in the order in which the structure lists them.", "The values leave out spin–orbit coupling."], "structure": {"origin_choice": 2, "cell": {"a": 4.311, "c": 9.848}, "sites": [["La", "2c", 0.25, 0.25, 0.2565], ["Pt", "2a", 0.75, 0.25, 0], ["Pt", "2c", 0.25, 0.25, 0.6198], ["Si", "2b", 0.75, 0.25, 0.5], ["Si", "2c", 0.25, 0.25, 0.8718]], "relaxed_in": "r²SCAN", "starting_structure": "a calculated one from the Materials Project"}, "values": {"formation_energy_with_its_atom_put_in_its_element_eV": 1.61, "the_same_with_no_atom_moved_eV": 1.8, "element_as": "Si (space group Fd-3m)", "change_of_net_moment_muB": 0.0}, "ground_state": {"method": "r²SCAN", "program": "dft", "energy_above_hull_meV_per_atom": 0, "magnetic_order": "none"}, "notes_on_the_results": {"notes": ["Of the sites that DFT relaxed, the cheapest is Si1.", "Relaxing moves the nearest atoms: 4 Pt by 0.05 Å outwards on average.", "The vacancy is set against the supercell relaxed without it, which lies 0.06 eV under the undistorted crystal. A learned potential (PET-OMat) gave DFT its first guesses, and found no other low minimum by pushing the atoms around this vacancy. Also relaxed: Si2, 0.67 eV higher (its largest move is Pt's 0.39 Å). That comparison is only on the relaxation's coarser k-points."]}, "run_times": {"this_property": ["The learned potential PET-OMat, relaxations of a supercell with a vacancy (49 atoms, 2 defect positions): 36 s on 16 vCPUs (AMD EPYC).", "r²SCAN relaxation in a fixed cell, 5 runs (18 k-points): from 44 s (49 atoms, 5 steps) to 91 s (49 atoms, 9 steps) on 16 vCPUs (AMD EPYC), summing to 5.5 min.", "r²SCAN single point, 13 runs: from 28 s (49 atoms, 18 k-points) to 2.9 min (49 atoms, 150 k-points) on 16 vCPUs (AMD EPYC), summing to 16 min.", "r²SCAN single point (10 atoms, 90 k-points): 13 s on 4 vCPUs (AMD EPYC).", "Together these used 5.9 vCPU-hours.", "Its runs, timed or not, include those on the perfect crystal, but not any shared ones behind its element's energy."]}}